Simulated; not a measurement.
{"formula": "Pd9CuIn2", "space_group": "P4/mmm", "property": "electric field gradients and quadrupole couplings", "method": {"name": "r²SCAN", "program": "our DFT code", "known_error": "In our tests on 74 crystals, 83 quadrupole couplings of various elements lay typically 10% from the measured ones, and within 25% four times in five, though small ones can be far off."}, "notes": ["The gradients are for atoms at rest. Vzz is the tensor's principal value of largest size. A coupling is the size of eQVzz/h, for the isotope's tabulated quadrupole moment Q (Stone, IAEA, INDC(NDS)-0833, 2021). A site's number counts its element's sites in the structure's order.", "Spin–orbit coupling is left out, which can move the gradients at and beside In. In our tests it moved some heavy elements' by next to nothing, and Bi's in Bi₂Se₃ by over half."], "caution": "Some of these results are doubtful; see the notes after them.", "structure": {"cell": {"a": 4.018, "c": 11.428}, "sites": [["Pd", "1a", 0, 0, 0], ["Pd", "2e", 0, 0.5, 0.5], ["Pd", "2g", 0, 0, 0.3273], ["Pd", "4i", 0, 0.5, 0.1567], ["Cu", "1c", 0.5, 0.5, 0], ["In", "2h", 0.5, 0.5, 0.3278]], "relaxed_in": "r²SCAN", "starting_structure": "a calculated one from the Alexandria database"}, "values": {"sites": {"Pd1": {"Vzz_1e21_V_per_m2": 2.03, "asymmetry": 0.0, "isotope": "105Pd", "quadrupole_coupling_size_MHz": 32.3, "highest_NQR_line_MHz": 9.7}, "Pd2": {"Vzz_1e21_V_per_m2": -5.26, "asymmetry": 0.29, "isotope": "105Pd", "quadrupole_coupling_size_MHz": 84.0, "highest_NQR_line_MHz": 24.8}, "Pd3": {"Vzz_1e21_V_per_m2": -3.31, "asymmetry": 0.0, "isotope": "105Pd", "quadrupole_coupling_size_MHz": 52.8, "highest_NQR_line_MHz": 15.9}, "Pd4": {"Vzz_1e21_V_per_m2": 2.71, "asymmetry": 0.62, "isotope": "105Pd", "quadrupole_coupling_size_MHz": 43.3, "highest_NQR_line_MHz": 12.2}, "Cu": {"Vzz_1e21_V_per_m2": 0.13, "asymmetry": 0.0, "Vzz_axis": "along c", "isotope": "63Cu", "quadrupole_coupling_size_MHz": 0.69, "highest_NQR_line_MHz": 0.345}, "In": {"Vzz_1e21_V_per_m2": -0.48, "asymmetry": 0.0, "isotope": "115In", "quadrupole_coupling_size_MHz": 9.05, "highest_NQR_line_MHz": 1.51}}}, "ground_state": {"method": "r²SCAN", "program": "our DFT code", "energy_above_hull_meV_per_atom": 38, "magnetic_order": "none"}, "notes_on_the_results": {"notes": ["By Löwdin's projections, Cu's d orbitals hold 9.75 electrons, and dxy + dx²−y² − (dxz + dyz)/2 − dz² is 0.00, with z along the axis of Vzz. These counts move charge from anions to cations, so they compare only between sites with like neighbours, and to about 0.03 electron. A positive imbalance makes Vzz more positive, but uneven p orbitals, which aren't counted, often outweigh it.", "The gradient at Pd1, Pd2, Pd3 and Pd4 is what is left of large parts that cancel. In our repeats of gradients over 0.3 × 10²¹ V/m² that passed our other checks, our DFT code's and VASP's sizes differed by over a quarter at 3 of 36 sites of Pd and 12 of 55 of Pt.", "At Pd1, Pd2, Pd3, Pd4 and In, a coarser mesh of k-points may change the gradient by up to a quarter, or by 0.04 × 10²¹ V/m² where it is small."]}, "run_times": {"this_property": ["Our DFT code, r²SCAN single point with electric field gradients (12 atoms, 968 k-points): 21 s on 16 vCPUs (Intel Xeon).", "Our DFT code, r²SCAN single point with electric field gradients (12 atoms, 432 k-points): 28 s on 4 vCPUs (Intel Xeon).", "Our DFT code, r²SCAN single point (12 atoms, 432 k-points): 40 s on 4 vCPUs (Intel Xeon).", "Together these used 10 vCPU-minutes."]}}